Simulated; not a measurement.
{"formula": "Ba2AgHfSe5", "space_group": "Cmc2_1", "property": "band gap", "method": {"name": "HSE06, without phonons or spin–orbit coupling", "program": "dft", "known_error": "In our tests HSE06 closed several narrow gaps, of up to 0.3 eV, and an optical one of 0.75 eV. A zero can also be false where the real crystal has a lower symmetry."}, "notes": ["The calculation keeps the crystal's symmetry, so it could miss a gap that needs orbitals or charges to order, or atoms to pair."], "values": {"band_gap_eV": 0.0}, "structure": {"cell": {"a": 4.085, "b": 18.728, "c": 13.081}, "sites": [["Ag", "4a", 0, 0.0419, 0], ["Ba", "4a", 0, 0.3717, 0.1243], ["Ba", "4a", 0, 0.3826, 0.7453], ["Hf", "4a", 0, 0.2929, 0.4264], ["Se", "4a", 0, 0.0047, 0.6791], ["Se", "4a", 0, 0.1539, 0.4325], ["Se", "4a", 0, 0.1977, 0.0654], ["Se", "4a", 0, 0.2091, 0.7897], ["Se", "4a", 0, 0.4384, 0.3901]], "relaxed_in": "r²SCAN+rVV10", "starting_structure": "a calculated one from the Alexandria database"}, "ground_state": {"method": "r²SCAN+rVV10", "program": "dft", "energy_above_hull_meV_per_atom": 84, "band_gap_eV": 0.0, "band_gap_with_spin_orbit_eV": 0.0, "magnetic_order": "none"}, "run_times": {"this_property": ["HSE06 single point with band energies (18 atoms, 40 k-points, bands at 6 k-points): 79 s on 32 vCPUs (AMD EPYC).", "HSE06 single point (18 atoms, 40 k-points): 51 s on 32 vCPUs (AMD EPYC).", "Together these used 69 vCPU-minutes."]}}